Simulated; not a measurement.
{"formula": "C10H13N3O3", "space_group": "P2_1", "property": "band gap", "method": {"name": "HSE06, without phonons or spin–orbit coupling, but for the values that name the coupling", "program": "dft", "known_error": ""}, "notes": ["Coordinates of k are in the reciprocal axes of the conventional cell."], "structure": {"cell": {"a": 4.757, "b": 12.32, "c": 8.478, "beta": 96.3}, "sites": [["C", "2a", 0.0435, 0, 0.1782], ["C", "2a", 0.0404, 0.056, 0.035], ["C", "2a", 0.0489, 0.1447, 0.7011], ["C", "2a", 0.1553, 0.2077, 0.5679], ["C", "2a", 0.224, 0.9118, 0.2127], ["C", "2a", 0.2131, 0.0229, 0.9238], ["C", "2a", 0.2677, 0.2998, 0.1264], ["C", "2a", 0.3882, 0.8758, 0.0998], ["C", "2a", 0.3787, 0.9262, 0.9491], ["C", "2a", 0.4204, 0.8895, 0.6655], ["H", "2a", 0.0884, 0.6278, 0.9857], ["H", "2a", -0.0155, 0.2134, 0.4717], ["H", "2a", 0.1281, 0.2959, 0.2201], ["H", "2a", 0.1397, 0.318, 0.0151], ["H", "2a", 0.2271, 0.8698, 0.3248], ["H", "2a", 0.2103, 0.2903, 0.6077], ["H", "2a", 0.2019, 0.9165, 0.6479], ["H", "2a", 0.3421, 0.1705, 0.5265], ["H", "2a", 0.3687, 0.2205, 0.1187], ["H", "2a", 0.4302, 0.8073, 0.6182], ["H", "2a", 0.452, 0.092, 0.7606], ["H", "2a", 0.513, 0.8032, 0.1238], ["H", "2a", 0.5494, 0.9429, 0.5996], ["O", "2a", 0.1212, 0.4886, 0.578], ["O", "2a", 0.2008, 0.647, 0.2731], ["O", "2a", 0.2885, 0.616, 0.7387], ["N", "2a", 0.1319, 0.5368, 0.7069], ["N", "2a", 0.2506, 0.0874, 0.791], ["N", "2a", 0.4749, 0.3847, 0.1658]], "relaxed_in": "r²SCAN+rVV10", "starting_structure": "a measured one from the Crystallography Open Database"}, "values": {"band_gap_eV": 2.51, "gap_type": "indirect, but nearly direct", "valence_top_at": "zone-boundary point k = (0.5, 0, −0.5)", "conduction_bottom_at": "zone-boundary point k = (0.5, 0, 0)", "least_direct_gap_eV": 2.52, "least_direct_gap_at": "zone-boundary point k = (0.5, 0, −0.5)", "band_gap_with_spin_orbit_eV": 2.51}, "ground_state": {"method": "r²SCAN+rVV10", "program": "dft", "energy_above_hull_meV_per_atom": 283, "band_gap_eV": 1.83, "magnetic_order": "none"}, "notes_on_the_results": {"notes": ["Spin–orbit coupling doesn't change the gap in r²SCAN on this structure, and so is taken not to change HSE06's.", "The remaining notes are on the crystal's structure and ground state.", "Its volume ends 9% smaller than in the measured structure from which it began. The calculation leaves out thermal and zero-point expansion."]}, "run_times": {"this_property": ["HSE06 single point with band energies (58 atoms, 20 k-points, bands at 7 k-points): 33 s on 32 vCPUs (Intel Xeon).", "r²SCAN single point, 2 runs (58 atoms): 14 s (20 k-points) and 19 s (96 k-points) on 16 vCPUs.", "r²SCAN single point with band energies, 3 runs (58 atoms, 20 k-points): from 16 s (bands at 30 k-points) to 32 s (bands at 79 k-points) on 16 vCPUs (AMD EPYC), summing to 69 s.", "r²SCAN+SOC single point with band energies (58 atoms, 20 k-points, with a search for the band edges over many further k-points): 1.8 min on 16 vCPUs (AMD EPYC).", "Together these used 73 vCPU-minutes.", "Of these, the runs added for a study of the band edges with spin–orbit coupling (methods run: r²SCAN, r²SCAN+SOC) used 55 vCPU-minutes.", "A calculation may also rest on runs that weren't added for it."]}}